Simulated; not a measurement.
{"formula": "Mn2InGaO6", "space_group": "R3", "property": "electric field gradients and quadrupole couplings", "method": {"name": "r²SCAN+U (U = 1.7 eV on Mn)", "program": "dft", "known_error": "In our tests on 74 crystals, none a known magnet or with a U, 83 quadrupole couplings lay typically 10% from the measured ones, but small ones can be far off, and in four salts with nearly degenerate d orbitals Fe's Mössbauer splittings were mostly 1.6 to 3 times too large."}, "notes": ["The gradients are for atoms at rest. Vzz is the tensor's principal value of largest size. A coupling is the size of eQVzz/h, for the isotope's tabulated quadrupole moment Q (Stone, IAEA, INDC(NDS)-0833, 2021). A site's number counts its element's sites in the structure's order.", "Spin–orbit coupling is left out, which can move the gradients at and beside In. In our tests it moved some heavy elements' by next to nothing, and Bi's in Bi₂Se₃ by over half.", "The gradients are those of the magnetic state, whose order, uneven filling of the orbitals or slight distortion can give a site a gradient or an asymmetry that the structure's symmetry forbids. Where it makes a site's atoms differ, the largest is given. An NQR line leaves out the hyperfine field of that order, which would split it.", "The remaining notes are on the crystal's structure and ground state.", "In our tests on oxides, the gap in r²SCAN with a U missed measured ones by 0.5 eV on average, and was about as often too wide as too narrow.", "r²SCAN+U can choose the wrong magnetic order, or give one to a crystal that really has none."], "values": {"sites": {"Mn1": {"Vzz_1e21_V_per_m2": 0.31, "asymmetry": 0.0, "isotope": "55Mn", "quadrupole_coupling_size_MHz": 2.44, "highest_NQR_line_MHz": 0.732}, "Mn2": {"Vzz_1e21_V_per_m2": 0.9, "asymmetry": 0.0, "isotope": "55Mn", "quadrupole_coupling_size_MHz": 7.19, "highest_NQR_line_MHz": 2.16}, "In": {"Vzz_1e21_V_per_m2": 5.33, "asymmetry": 0.0, "isotope": "115In", "quadrupole_coupling_size_MHz": 99.5, "highest_NQR_line_MHz": 16.6}, "Ga": {"Vzz_1e21_V_per_m2": 2.28, "asymmetry": 0.0, "Vzz_axis": "along c", "isotope": "69Ga", "quadrupole_coupling_size_MHz": 9.44, "highest_NQR_line_MHz": 4.72}, "O1": {"Vzz_1e21_V_per_m2": -6.11, "asymmetry": 0.79, "isotope": "17O", "quadrupole_coupling_size_MHz": 3.78, "highest_NQR_line_MHz": 1.04}, "O2": {"Vzz_1e21_V_per_m2": -5.85, "asymmetry": 0.44, "isotope": "17O", "quadrupole_coupling_size_MHz": 3.62, "highest_NQR_line_MHz": 1.05}}}, "structure": {"cell": {"a": 5.135, "c": 14.094}, "sites": [["Mn", "3a", 0, 0, 0], ["Mn", "3a", 0, 0, 0.4833], ["In", "3a", 0, 0, 0.2065], ["Ga", "3a", 0, 0, 0.6916], ["O", "9b", 0.0112, 0.628, 0.264], ["O", "9b", 0.0435, 0.3612, 0.7523]], "relaxed_in": "r²SCAN+U (U = 1.7 eV on Mn)", "starting_structure": "a calculated one from the Alexandria database"}, "ground_state": {"method": "r²SCAN+U", "program": "dft", "energy_above_hull_meV_per_atom": 48, "magnetic_order": "ferromagnetic"}, "notes_on_the_results": {"notes": ["By Löwdin's projections, Ga's p orbital along the axis of Vzz holds 0.43 electrons, and the two across it 0.45 each on average. These counts move charge from anions to cations, so they compare only between sites with like neighbours, and to about 0.03 electron. In our tests an imbalance of under 0.2 electron followed the gradient poorly."]}, "run_times": {"this_property": ["r²SCAN+U single point with electric field gradients (10 atoms, 8×8×8 k-mesh, spin-polarised): 25 s on 16 vCPUs (AMD EPYC).", "r²SCAN+U single point (10 atoms, 8×8×8 k-mesh, spin-polarised): 29 s on 16 vCPUs (AMD EPYC).", "Together these used 14 vCPU-minutes."]}}